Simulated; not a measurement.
{"material": "P6/mmm ZrB₂(11-20) on P6₃/m Nb₃Te₄(10-10)", "family": "joints between two conductors", "design": {"substrate": "Nb3Te4", "film": "ZrB2", "fit": 1}, "method": "One abrupt interface between two stoichiometric slabs in vacuum, at 0 K, with the film strained to the substrate. Indices are on the axes of each space group's standard setting. Each crystal was relaxed beforehand in r²SCAN+rVV10 in VASP. The learned potential PET-MAD ranked its faces and endings, and with D3 chose the arrangement, and but for magnetic metals and some other magnets set the film's thinning and inner displacements and each slab's far face, which DFT holds as they are. r²SCAN+rVV10 in our DFT code (PAW, 480 eV, dipole correction) relaxed up to 6 Å on each side of the interface, and the same atoms of each slab alone, for up to three pairs of endings. The values are those of the pair with the highest work of separation less the cost of its two cuts, which is the potential's less what the bare slabs gain in DFT.", "check_against_measurements": {"summary": "The works were compared with published values for 30 pairs. The 6 pairs of solid elements, whose values rest on estimated surface energies, were 0.27 J/m² off (root mean square), but the 24 of a metal on a carbide, nitride or boride, mostly measured as liquid drops and then raised by 28% (the median by which the solid metals' calculated surface energies exceed their liquids' measured surface tensions), were 1.3 J/m² too high on average, and their differences hardly beat predicting none (1.15 against 1.26 J/m²). The work functions of 41 faces, nearly all of elements, were 0.31 eV off, and 0.11 eV too low on average. Works between other compounds, and the distance, are unchecked. About a fifth of the library was added after this comparison: most of its magnets, ordered alloys and semimetals, every crystal of over 24 atoms, and those with Pr, Nd or a noble gas.", "properties": {"work of separation": {"bar": "missed, with an error in a change of 1.18 J/m², against a bar of 0.45 and 1.44 for predicting no change", "least_change_taken_as_resolved": "1.45 J/m²"}, "contact potential": {"bar": "missed, with an error in a change of 0.41 eV, against a bar of 0.30 and 0.82 for predicting no change", "least_change_taken_as_resolved": "0.45 eV"}}}, "warnings": ["Nothing tests how far the two crystals would react in time, or whether this interface could be grown. Other faces, endings or oxygen contents can give very different values."], "substrate": {"formula": "Nb3Te4", "space_group": "P6_3/m", "lattice_lengths_A": [10.752, 10.752, 3.648], "face": "(10-10)", "cells_in_the_ending": 1, "outer_planes_before_relaxing": "Nb, Te at 0.3 Å, Te at 1.5 Å, Nb at 1.9 Å", "on_the_relaxed_bare_face": "each element's outermost atom lies at a depth of 0.0 Å for Nb and 0.0 Å for Te", "bare_work_function_eV": 3.71}, "film": {"formula": "ZrB2", "space_group": "P6/mmm", "lattice_lengths_A": [3.165, 3.165, 3.547], "face": "(11-20)", "cells_in_the_ending": 1, "outer_planes_before_relaxing": "ZrB₂, ZrB₂ at 1.6 Å", "on_the_relaxed_bare_face": "each element's outermost atom lies at a depth of 0.0 Å for Zr and 0.1 Å for B", "note": "The lattice lengths are the unstrained crystal's, and the bare levels the strained film's.", "bare_work_function_eV": 4.03}, "fit": "2 cells of ZrB₂(11-20) on 1 of Nb₃Te₄(10-10), with [0001] along [0001], in 39.2 Å² and 76 atoms; the film is strained by +2.9% and −1.9% in the plane and −0.6% along its normal", "values": {"work_of_separation_J_per_m2": 2.55, "shortest_distance_across_A": 2.14, "contact_potential_eV": 0.32}, "standard_errors": {}, "definitions": {"work_of_separation_J_per_m2": "The energy to part the interface into two relaxed slabs, with the film still strained.", "shortest_distance_across_A": "The shortest distance between an atom of the substrate and one of the film.", "contact_potential_eV": "The film's work function less the substrate's, on the bare faces that join."}, "search": ["the learned potential PET-MAD, with D3's dispersion, relaxed 32 placings of 2 pairs of endings, and has a work of separation of 2.61 J/m² for this one", "Nb₃Te₄ ends, before relaxing and in one cell of its face, in Nb, Te at 0.3 Å, Te at 1.5 Å, Nb at 1.9 Å", "ZrB₂ ends, before relaxing and in one cell of its face, in ZrB₂, ZrB₂ at 1.6 Å"], "other_endings": ["in the same DFT with Nb₃Te₄ ending in Te, Te₂ at 0.6 Å, Nb at 1.1 Å, Nb₂ at 2.1 Å, which ranks 1.02 J/m² behind: contact potential −0.72 eV and work of separation 1.53 J/m², with a bare work function of 4.75 eV for Nb₃Te₄ and B–Te nearest across (its joined cell's furthest atom, of Zr, moved 0.17 Å)"], "bonding": "shortest distance across 2.14 Å (B–Nb, the film's atom first); contacts within 1.17 times their covalent radii and 0.7 Å of both atoms' shortest: B–Nb 5.1 per nm² at 2.14–2.24 Å, Zr–Te 7.6 per nm² at 2.97–3.23 Å", "structure": {"cell_A": [[3.648, 0.0, 0.0], [0.0, 10.752, 0.0], [0.0, 0.0, 43.2]], "symbols": "Te Te Te Nb Nb Nb Nb Te Te Te Nb Te Te Nb Te Te Te Nb Nb Nb Nb Te Te Te Nb Te Te Nb Zr B B Zr B B Zr B B Zr B B Zr B B Zr B B Zr B B Zr B B Zr B B Zr B B Zr B B Zr B B Zr B B Zr B B Zr B B Zr B B", "substrate_atoms": 28, "positions_from_the_learned_potential_A": [[2.74, 1.99, 6.74], [0.91, 5.29, 7.05], [0.91, 9.3, 7.24], [2.74, 7.31, 7.97], [0.91, 1.36, 8.7], [2.74, 3.82, 8.82], [0.91, 8.43, 9.93], [2.73, 6.37, 10.53], [2.74, 10.64, 10.37], [0.91, 3.15, 10.82], [0.91, 0.67, 12.52], [0.91, 8.65, 12.86], [2.74, 2.1, 14.06], [2.74, 10.09, 14.4], [2.74, 7.54, 16.0], [0.91, 0.0, 16.56], [0.91, 4.26, 16.6], [2.74, 2.2, 17.07], [0.91, 6.91, 18.01], [2.74, 9.21, 18.22], [0.91, 3.18, 19.19], [2.74, 1.14, 19.66], [2.74, 5.37, 19.69], [0.91, 8.64, 20.19], [0.91, 6.1, 21.8], [0.91, 3.2, 22.33], [2.74, 7.91, 23.07], [2.74, 4.9, 23.63], [0.9, 10.09, 36.46], [2.73, 1.19, 36.33], [2.73, 8.25, 36.33], [0.9, 7.41, 34.87], [2.73, 9.21, 34.87], [2.73, 0.23, 34.86], [0.9, 10.09, 33.29], [2.73, 1.13, 33.28], [2.73, 8.3, 33.28], [0.9, 7.41, 31.72], [2.73, 9.2, 31.72], [2.73, 0.24, 31.71], [0.9, 10.1, 30.14], [2.73, 1.13, 30.14], [2.73, 8.3, 30.14], [0.9, 7.41, 28.59], [2.73, 9.21, 28.57], [2.73, 0.24, 28.57], [0.9, 10.1, 26.94], [2.73, 1.14, 26.97], [2.73, 8.29, 26.97], [0.91, 2.09, 25.28], [2.73, 9.29, 25.55], [2.73, 0.22, 25.49], [0.9, 4.72, 36.46], [2.73, 6.56, 36.33], [2.73, 2.87, 36.33], [0.9, 2.03, 34.87], [2.73, 3.83, 34.87], [2.73, 5.6, 34.86], [0.9, 4.72, 33.29], [2.73, 6.51, 33.28], [2.73, 2.92, 33.28], [0.9, 2.03, 31.72], [2.73, 3.82, 31.72], [2.73, 5.61, 31.71], [0.9, 4.71, 30.16], [2.73, 6.51, 30.15], [2.73, 2.92, 30.15], [0.9, 2.02, 28.56], [2.73, 3.82, 28.6], [2.73, 5.61, 28.62], [0.9, 4.71, 27.03], [2.73, 6.53, 27.05], [2.73, 2.9, 27.01], [0.91, 7.32, 25.35], [2.73, 3.83, 25.6], [2.73, 5.59, 25.67]], "relaxed_positions_A": [[2.74, 1.99, 6.74], [0.91, 5.29, 7.05], [0.91, 9.3, 7.24], [2.74, 7.31, 7.97], [0.91, 1.36, 8.7], [2.74, 3.82, 8.82], [0.91, 8.43, 9.93], [2.73, 6.37, 10.53], [2.74, 10.64, 10.37], [0.91, 3.15, 10.82], [0.91, 0.67, 12.52], [0.91, 8.65, 12.86], [2.74, 2.1, 14.06], [2.74, 10.09, 14.4], [2.74, 7.54, 16.0], [0.91, 0.0, 16.56], [0.91, 4.26, 16.6], [2.74, 2.2, 17.07], [0.91, 6.91, 18.01], [2.74, 9.21, 18.22], [0.91, 3.17, 19.17], [2.74, 1.14, 19.66], [2.74, 5.38, 19.72], [0.91, 8.63, 20.19], [0.91, 6.17, 21.85], [0.91, 3.28, 22.3], [2.73, 8.01, 23.14], [2.73, 4.91, 23.65], [0.91, 10.06, 36.5], [2.73, 1.15, 36.37], [2.73, 8.21, 36.36], [0.91, 7.37, 34.91], [2.73, 9.17, 34.9], [2.73, 0.19, 34.9], [0.91, 10.06, 33.33], [2.73, 1.1, 33.32], [2.73, 8.26, 33.31], [0.91, 7.37, 31.75], [2.73, 9.16, 31.75], [2.73, 0.2, 31.75], [0.91, 10.06, 30.18], [2.73, 1.1, 30.17], [2.73, 8.27, 30.17], [0.91, 7.37, 28.61], [2.73, 9.17, 28.58], [2.73, 0.2, 28.59], [0.91, 10.07, 26.93], [2.73, 1.1, 26.98], [2.73, 8.25, 26.98], [0.91, 2.03, 25.28], [2.73, 9.25, 25.54], [2.73, 0.19, 25.49], [0.91, 4.68, 36.5], [2.73, 6.53, 36.37], [2.73, 2.83, 36.36], [0.91, 1.99, 34.91], [2.73, 3.79, 34.9], [2.73, 5.57, 34.9], [0.91, 4.68, 33.33], [2.73, 6.47, 33.32], [2.73, 2.89, 33.31], [0.91, 1.99, 31.75], [2.73, 3.79, 31.75], [2.73, 5.57, 31.75], [0.91, 4.68, 30.2], [2.73, 6.47, 30.19], [2.73, 2.88, 30.18], [0.91, 1.98, 28.59], [2.73, 3.78, 28.61], [2.73, 5.58, 28.64], [0.91, 4.67, 27.01], [2.73, 6.49, 27.08], [2.73, 2.86, 27.02], [0.91, 7.27, 25.38], [2.73, 3.79, 25.59], [2.73, 5.56, 25.69]], "largest_force_eV_per_A": 0.031}, "run_times": ["structure search with the learned potential PET-MAD and D3 (76 atoms): 179 s on 16 vCPUs (AMD EPYC).", "r²SCAN+rVV10 relaxation of a slab in our DFT code, 5 runs (28 to 76 atoms): 42 to 179 s each on 16 vCPUs (AMD EPYC, Intel Xeon).", "r²SCAN+rVV10 single point of a slab in our DFT code, 5 runs (28 to 76 atoms): 38 to 174 s each on 16 vCPUs (AMD EPYC)."]}